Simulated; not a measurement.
{"step": "SiHOH* → OH* + SiH*", "face": "Mo₅Si₃(110)", "about": "Part of a network of reactions for the thermal atomic layer deposition of Mo5Si3 on itself. The slab was cut from the crystal at rev-vdW-DF2's lattice (a = 9.661, c = 4.905 Å), and is 6.8 Å thick, with its lowest 39% of atoms held and Si outermost. In rev-vdW-DF2 it had the lowest surface energy of 18 endings of 3 low-index faces that aren't polar, each in its smallest cell, at chemical potentials midway between those of the film's equilibria with its two neighbouring solids. In rev-vdW-DF2's tests of this slab with Cl, CO and an adatom, a finer k-mesh than the energies' moved an energy of adsorption by up to 0.01 eV (0.7%), a wider cell (where the site was the same) by 0.010 eV (0.5%), and more held layers by 0.11 eV (5.8%), where the percentages are of those energies' mean size.", "method": "Plane-wave PAW DFT in our DFT code. rev-vdW-DF2 made the structures and vibrations, from starts that learned potentials proposed, and r²SCAN+rVV10, optB88-vdW and RPBE are single points on those structures. optB88-vdW is close kin to rev-vdW-DF2, so their agreement shows little, and RPBE has no dispersion, so it binds large fragments too weakly. A star marks what is adsorbed. Each fragment is alone in its cell on a clean face, where a film that grows is crowded and rough. Energies are electronic, with no zero-point energy unless they say so. The slab is Mo30Si24, with its lowest 21 atoms held, in a cell of 1.01 nm² by 22.5 Å, with a dipole correction. Its k-mesh is 2×2 shifted for structures and 3×3 for energies, which are extrapolated from a Gaussian smearing of 0.2 eV. Each energy had a search for lower electronic states. rev-vdW-DF2's also tested for a magnet, and the other methods have spin only where it found one. Wavenumbers are with the slab held still, so by the reduced mass the stretch of a bond to one of its atoms is too low, by up to about half where that atom is much the lighter. Reactants and products are each at their lowest found, and apart, from runs that aren't among those timed here. Atoms count as bonded within 1.22 times the sum of their covalent radii plus 0.1 Å, and hollows of different stacking aren't told apart.", "search": "The learned potential PET-MAD began 18 scans and 40 guesses with the bonds half made, and refined the lowest, which it also tried at 24 other places. Another learned potential climbed from 32 copies of the lowest tops. DFT tried 3 of the lowest paths, and a lower one may exist. Moves between sites and conformers are taken to be faster than the step. One calculator jumped between all these structures, which is the likely cause of any warning on its trajectory's energy.", "known_errors": ["Against 15 barriers of small molecules on Ru, Rh, Ir and NiAl, derived from measurements (three are those of functionals that match molecular beams, one of them RPBE), the mean absolute error was 0.41 eV (46% of the mean size) in rev-vdW-DF2, 0.50 (55%) in r²SCAN+rVV10, 0.35 (39%) in optB88-vdW and 0.16 (18%) in RPBE. On average rev-vdW-DF2 put the 7 from the gas 0.56 eV (77%) too low, the 5 splittings on the surface 0.29 eV (31%) too low and the 3 recombinations 0.28 eV (22%) too high. In rev-vdW-DF2, 29 differences between them of over 0.2 eV (0.87 on average) were 58% off, and 86% had the right sign. So rev-vdW-DF2 missed our pass mark (0.2 eV and 25%, with differences under 50% off and 85% right in sign). RPBE met it. Trends between faces are barely tested. No measured case had a halogen, a precursor or a large ligand, or was on Mo or a silicide.", "A random 162 steps were searched again on PET-MAD alone, about three times as hard and from another seed. In rev-vdW-DF2 its top was over 0.1 eV lower (about 14% of a typical barrier) in 24, and that much higher in 11. Only 10 of the lower ones were converged saddles that lead to the products, and those were at most 0.5 eV lower.", "As a test of the program alone, VASP made r²SCAN+rVV10 single points on the same structures for 1099 steps of smaller fragments without spin. Its barriers differed from our DFT code's by a mean 0.004 eV (0.6% of their mean size), and by at most 0.03."], "outcome": "The top is a saddle that was converged on DFT's forces, with a negative curvature along its mode. DFT relaxations from its two sides gave the structures before and after it. Those could stop at 0.05 eV/Å, so either may be a shelf and no true minimum.", "top_above_the_reactants_eV": {"rev-vdW-DF2": 0.84, "r²SCAN+rVV10": 0.9, "optB88-vdW": 0.9, "RPBE": 0.96, "range": "0.12 eV, 13% of their mean size (0.06 eV without RPBE)"}, "reaction_energy_eV": {"rev-vdW-DF2": 0.07, "r²SCAN+rVV10": 0.03, "optB88-vdW": 0.09, "RPBE": 0.23, "range": "0.20 eV, 190% of their mean size (0.06 eV without RPBE)", "signs": "too near zero to tell"}, "rates": {"about": "By transition-state theory, at kT/h over the highest in free energy of the top and the two sides, with no tunnelling, diffusion or count of equivalent paths. Where two fragments meet, a constant is per site, and is to be multiplied by both coverages. The adsorbate's atoms vibrate harmonically on a rigid slab, with imaginary modes and those under 50 cm⁻¹ raised to that, which understates the entropy of what is loosely bound.", "°C": [200, 300, 400], "forward": {"rev-vdW-DF2_zero_point_change_to_the_top_eV": -0.03, "rev-vdW-DF2_prefactor_over_the_top_at_300_°C_per_s": "8.7e+11", "log10_rate_constant_per_s": {"rev-vdW-DF2": [3.3, 4.8, 5.9], "r²SCAN+rVV10": [2.7, 4.3, 5.4], "optB88-vdW": [2.6, 4.3, 5.4], "RPBE": [2.0, 3.7, 5.0], "range": [1.3, 1.1, 0.9], "range_without_RPBE": [0.7, 0.5, 0.5]}}, "backward": {"rev-vdW-DF2_zero_point_change_to_the_top_eV": -0.02, "rev-vdW-DF2_prefactor_over_the_top_at_300_°C_per_s": "6.0e+12", "log10_rate_constant_per_s": {"rev-vdW-DF2": [4.7, 6.2, 7.2], "r²SCAN+rVV10": [3.7, 5.3, 6.4], "optB88-vdW": [4.3, 5.8, 6.9], "RPBE": [5.1, 6.4, 7.4], "range": [1.4, 1.1, 1.0], "range_without_RPBE": [1.0, 0.9, 0.8]}}}, "in_rev-vdW-DF2": {"apart": {"SiHOH*": "Si to 2 Mo", "OH*": "O to 2 Mo", "SiH*": "Si to 2 Mo and 1 Si"}, "along_the_path": {"before": {"eV_against_the_top_on_the_structures_mesh": -0.09, "parting_O1–Si3_Å": 1.85, "bonded": "O to 1 Si; Si to 2 Mo and 2 Si"}, "top": {"eV_against_the_top_on_the_structures_mesh": 0.0, "parting_O1–Si3_Å": 2.21, "bonded": "O to 1 Si; Si to 2 Mo and 1 Si"}, "after": {"eV_against_the_top_on_the_structures_mesh": -0.65, "parting_O1–Si3_Å": 3.64, "bonded": "O to 1 Si; Si to 2 Mo and 1 Si"}}, "at_the_top": {"bonds_to_the_slab_Å": {"O1–Si(s)": [1.78], "Si3–Si(s)": [2.38], "Si3–Mo(s)": [2.42, 2.87]}, "own_bonds_Å": {"O1–H2": 0.98, "O1–Si3": 2.21, "Si3–H4": 1.5}, "bader_charge_e": -0.59, "bader_charges_e": {"O1": -1.38, "H2": 0.56, "Si3": 0.84, "H4": -0.61}, "work_function_eV": {"clean": 4.92, "with_it": 4.49}, "d_band_centre_of_the_bonded_atoms_when_clean_eV": -0.32, "largest_move_of_a_slab_atom_Å": 0.19, "wavenumbers_cm-1": "211i 139 196 226 334 406 446 491 654 897 2121 3527", "structure_Å": "O1 0.00 0.00 1.65; H2 0.32 -0.72 2.23; Si3 1.12 1.75 0.91; H4 1.61 2.01 2.29; Si(s) -0.64 -0.48 0.06; Si(s) 2.61 1.06 -0.81; Mo(s) 1.60 3.86 -0.97; Mo(s) -0.35 1.91 -1.01"}}, "run_times": ["a search for a fragment's poses with the learned potential PET-MAD (58 atoms): 167 s on 16 vCPUs (Intel Xeon).", "a search for a step's saddles with the learned potential PET-MAD (58 atoms): 473 s on 16 vCPUs (Intel Xeon).", "rev-vdW-DF2 search for a saddle and its ends in our DFT code, with the learned potential PET-MAD choosing the steps, 2 runs (58 atoms): 389 to 1,055 s each on 16 vCPUs (Intel Xeon).", "rev-vdW-DF2 relaxation of a slab in our DFT code (54 atoms): 20 s on 16 vCPUs (AMD EPYC).", "rev-vdW-DF2 single point on a slab in our DFT code, with a search for lower electronic states, 3 runs (54 to 58 atoms): 14 to 191 s each on 16 vCPUs (AMD EPYC, Intel Xeon).", "r²SCAN+rVV10 single point on a slab in our DFT code, with a search for lower electronic states, 2 runs (54 to 58 atoms): 105 to 122 s each on 16 vCPUs (AMD EPYC, Intel Xeon).", "optB88-vdW single point on a slab in our DFT code, with a search for lower electronic states, 2 runs (54 to 58 atoms): 19 to 42 s each on 16 vCPUs (AMD EPYC).", "RPBE single point on a slab in our DFT code, with a search for lower electronic states, 2 runs (54 to 58 atoms): 16 to 24 s each on 16 vCPUs (AMD EPYC, Intel Xeon).", "searches for saddles and their ends with a learned potential, and not DFT (58 atoms): 21 s on one shared H100.", "rev-vdW-DF2 force constants of an adsorbate by finite differences in our DFT code (58 atoms): 342 s on 16 vCPUs (Intel Xeon)."]}